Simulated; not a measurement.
{"material": "amorphous Ni₆₁Ir₃₄Ca₅", "family": "amorphous metals", "design": {"base": "Ni", "second": "Ir", "second_percent": 34, "third": "Ca", "third_percent": 5, "fourth": null, "fourth_percent": 0}, "nominal_atomic_percent": {"Ca": 5.0, "Ir": 34.0, "Ni": 61.0}, "method": "One cell of this glass, which learned potentials quenched from the melt and DFT then relaxed. One cell's values scatter about the glass's. So fast a quench leaves more disorder than a real glass has, and the composition may really crystallise or unmix. VASP then calculated the cells in r²SCAN at one k-point, without spin. A cell counts as relaxed if no force is over 0.15 eV/Å. For the moduli, our DFT code relaxed the atoms of this cell further, to a tolerance of 0.01 eV/Å, in r²SCAN at one k-point, at VASP's volume and with spin treated as in VASP. No atom moved by more than 0.05 Å. Our DFT code then relaxed the atoms again under each of six strains, at ±1%. A cell gives no moduli if an atom then moves by over 0.15 Å. One k-point is coarse for a metal, so a finer mesh could move the moduli either way. The moduli are Voigt's averages, an upper bound. Neighbours are counted within the mean of their solid-angle shells, and their means are over the atoms. The mean bond length averages each kind of bond's median. The formation energy is from the elements' crystals and molecules, whose runs had their own cutoff and k-meshes, with no correction.", "check_against_measurements": {"summary": "Against measurements on amorphous metals, this method's mean error, and its root-mean-square error in a change, were: density 3% high and 9% (31 cases); Young's modulus 9% low and 17% (58 cases, and 2 with no value). Over amorphous materials of all sorts, they were 1% high and 2% for 50 bond lengths, and 1% high and 13% for 53 coordination numbers. No formation energy or thermal conductivity was compared. Magnetisations were compared almost only for alloys rich in Fe, Co and Ni. The spins start parallel, so a dilute alloy can keep a moment here and really be no ferromagnet, as Co₄₅Y₅₅ did, with 0.12 T. Moduli for which DFT relaxed the atoms under strain, as here, weren't compared with measurements. In those that were, a learned potential proposed how the atoms shift, which relaxes them less fully, and so gives stiffer values. So this record's method is probably further below measured moduli, on average, than that comparison shows.", "properties": {"density": {"bar": "missed, with an error in a change of 9%, against a bar of 5.5% and 80% for predicting no change", "least_change_taken_as_resolved": "10%"}, "Young's modulus": {"bar": "unchecked", "least_change_taken_as_resolved": "22%"}}}, "atoms_in_the_cell": {"Ca": 5, "Ir": 34, "Ni": 61}, "density_g_per_cm3": 13.263, "youngs_modulus_gpa": 112.992, "mean_coordination": 11.98, "mean_bond_length_angstrom": 2.607, "formation_energy_ev_per_atom": 0.138, "bulk_modulus_gpa": 206.231, "shear_modulus_gpa": 40.105, "failures": [], "structure_from_the_learned_potential": {"cubic_cell_side_angstrom": 10.902, "positions_angstrom": {"Ca": [[1.348, 8.041, 9.041], [0.476, 3.0, 9.814], [0.951, 6.447, 3.511], [3.167, 0.326, 9.934], [3.377, 9.839, 6.996]], "Ir": [[10.842, 10.704, 9.815], [9.476, 0.552, 3.392], [10.222, 7.326, 6.028], [1.086, 9.145, 5.104], [5.298, 7.236, 5.696], [6.165, 1.493, 10.548], [8.3, 5.489, 6.75], [3.284, 2.175, 3.595], [7.055, 1.792, 3.659], [5.151, 2.415, 1.861], [8.287, 9.345, 2.81], [9.336, 4.998, 3.191], [4.173, 3.1, 10.231], [3.681, 0.1, 1.934], [6.432, 2.583, 6.148], [2.668, 2.478, 8.029], [10.817, 5.447, 7.81], [5.594, 10.006, 0.467], [4.999, 4.968, 1.237], [3.533, 5.446, 5.177], [0.634, 3.667, 2.135], [0.428, 2.745, 6.674], [9.371, 4.624, 0.681], [7.131, 5.753, 4.44], [1.136, 0.853, 3.149], [7.518, 1.534, 8.316], [0.853, 5.86, 0.613], [8.634, 1.187, 5.8], [8.669, 2.271, 10.605], [4.68, 8.344, 9.376], [3.836, 6.532, 7.819], [7.339, 6.382, 1.915], [1.797, 7.019, 6.33], [8.877, 7.565, 8.15]], "Ni": [[9.028, 3.228, 7.241], [7.711, 0.637, 1.451], [2.467, 2.125, 1.214], [3.06, 10.498, 4.273], [8.216, 10.715, 10.051], [9.03, 2.683, 2.234], [1.341, 10.549, 0.974], [4.936, 1.034, 4.863], [3.281, 6.573, 10.468], [7.277, 10.247, 4.87], [3.261, 8.852, 0.507], [6.119, 0.216, 6.673], [10.555, 9.58, 7.377], [3.273, 7.94, 4.509], [4.536, 8.713, 2.582], [0.115, 0.481, 5.578], [10.066, 6.388, 9.961], [9.082, 7.341, 3.87], [5.367, 5.594, 9.805], [3.143, 4.537, 2.925], [9.563, 8.653, 10.167], [2.292, 1.38, 5.723], [9.487, 9.547, 5.16], [5.961, 10.615, 2.896], [4.95, 6.302, 3.296], [10.669, 1.432, 1.075], [2.047, 4.584, 6.874], [2.143, 9.02, 2.684], [6.513, 8.069, 3.647], [7.65, 6.417, 10.297], [9.849, 1.016, 7.962], [3.94, 3.094, 5.93], [9.765, 10.14, 1.044], [6.445, 6.636, 7.983], [6.717, 3.958, 8.354], [7.118, 8.63, 9.377], [1.193, 0.562, 7.83], [4.368, 4.226, 8.064], [5.83, 10.566, 8.943], [10.446, 4.788, 5.441], [1.664, 3.703, 4.633], [7.612, 8.6, 0.72], [3.108, 6.802, 1.854], [5.79, 4.903, 6.316], [7.03, 3.997, 2.43], [0.799, 8.26, 0.882], [10.453, 2.667, 4.264], [5.427, 7.401, 0.686], [9.617, 7.234, 1.406], [2.212, 4.96, 9.184], [8.284, 3.597, 4.882], [6.002, 8.902, 7.262], [8.174, 10.0, 7.478], [2.663, 4.408, 0.657], [6.924, 4.002, 10.836], [5.1, 9.533, 4.942], [5.314, 3.791, 4.089], [7.707, 7.945, 5.875], [8.823, 4.512, 9.179], [5.043, 1.891, 8.166], [10.745, 9.272, 2.972]]}}, "structure_relaxed_by_dft": {"cubic_cell_side_angstrom": 10.89, "positions_angstrom": {"Ca": [[1.153, 8.041, 8.854], [0.488, 3.003, 9.853], [1.033, 6.394, 3.38], [3.126, 0.37, 10.003], [3.324, 9.823, 7.001]], "Ir": [[10.876, 10.605, 9.829], [9.598, 0.517, 3.36], [10.157, 7.352, 6.168], [1.075, 8.933, 5.104], [5.334, 7.211, 5.731], [6.206, 1.389, 10.568], [8.264, 5.55, 6.798], [3.37, 2.209, 3.668], [7.281, 1.78, 3.712], [5.305, 2.322, 1.918], [8.299, 9.354, 2.9], [9.396, 4.965, 3.167], [4.348, 3.161, 10.246], [3.651, 0.143, 2.055], [6.548, 2.519, 6.134], [2.646, 2.491, 8.114], [10.787, 5.263, 7.773], [5.547, 9.978, 0.503], [5.095, 4.94, 1.342], [3.584, 5.391, 5.202], [0.657, 3.676, 2.042], [0.282, 2.7, 6.639], [9.313, 4.652, 0.641], [7.169, 5.725, 4.439], [1.184, 1.126, 2.929], [7.387, 1.472, 8.305], [0.753, 5.787, 0.426], [8.934, 1.247, 5.824], [8.671, 2.278, 10.48], [4.611, 8.314, 9.392], [3.727, 6.623, 7.778], [7.41, 6.352, 1.923], [1.698, 6.777, 6.27], [8.633, 7.697, 8.137]], "Ni": [[8.87, 3.236, 7.33], [7.824, 0.611, 1.442], [2.771, 2.352, 1.26], [2.867, 10.601, 4.377], [8.269, 10.689, 10.023], [9.119, 2.656, 2.13], [1.323, 10.44, 1.041], [5.084, 1.009, 4.71], [2.928, 6.795, 10.411], [7.289, 10.37, 4.951], [3.297, 8.914, 0.559], [5.951, 0.216, 6.683], [10.438, 9.763, 7.296], [3.302, 7.908, 4.57], [4.541, 8.735, 2.624], [0.37, 0.407, 5.342], [9.907, 6.364, 9.777], [9.118, 7.294, 3.883], [4.995, 5.68, 9.891], [3.192, 4.517, 2.897], [9.537, 8.602, 10.162], [2.333, 1.549, 5.853], [9.513, 9.54, 5.12], [6.041, 10.65, 2.866], [4.958, 6.286, 3.363], [10.601, 1.308, 0.933], [2.038, 4.422, 6.783], [2.171, 9.017, 2.766], [6.512, 8.032, 3.601], [7.502, 6.383, 10.278], [9.76, 1.113, 8.253], [4.092, 3.06, 5.958], [9.787, 9.988, 1.075], [6.333, 6.584, 8.078], [6.586, 3.941, 8.415], [6.996, 8.683, 9.516], [1.121, 0.616, 7.818], [4.272, 4.3, 8.037], [5.707, 10.549, 8.926], [10.54, 4.905, 5.397], [1.639, 3.691, 4.547], [7.625, 8.567, 0.81], [3.222, 6.788, 1.799], [5.815, 4.824, 6.31], [7.139, 3.956, 2.417], [0.971, 8.138, 0.846], [10.432, 2.726, 4.174], [5.459, 7.416, 0.746], [9.681, 7.2, 1.36], [2.168, 4.972, 9.133], [8.393, 3.654, 4.986], [6.043, 8.869, 7.29], [8.096, 10.105, 7.431], [2.764, 4.592, 0.585], [6.862, 3.952, 10.833], [5.085, 9.523, 4.912], [5.422, 3.775, 4.052], [7.689, 7.998, 5.779], [8.697, 4.528, 9.176], [4.981, 1.933, 8.144], [10.743, 9.062, 2.968]]}}, "run_times": ["tight r²SCAN relaxation in our DFT code, 6 runs (100 atoms): 37 to 60 s each on 16 vCPUs (AMD EPYC, Intel Xeon).", "r²SCAN relaxations in our DFT code at a strain of each sign, 17 runs (100 atoms): 73 to 359 s each on 16 vCPUs (AMD EPYC, Intel Xeon)."]}